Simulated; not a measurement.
{"formula": "Dy2CdTe4", "space_group": "Fd-3m", "property": "lattice thermal conductivity", "of": {"temperature_K": 300}, "method": {"name": "the phonons' Boltzmann equation with three-phonon, four-phonon and isotope scattering, and wave-like tunnelling between branches, on forces from r²SCAN+rVV10", "program": "Our DFT code, phono3py 4.13 and FourPhonon 1.3, with our own scripts for the force constants", "known_error": "In our test of r²SCAN near 300 K on 44 crystals that are bonded in three dimensions, it lay typically 13% above single crystals' measured values and 50% above polycrystals', and one in ten was off by a factor of 2."}, "notes": ["The crystal is taken as perfectly ordered, and any mixing of its elements on one kind of site, as in a solid solution, would usually lower the conductivity, and greatly if their masses differ widely.", "The conductivity is a mean over directions, for the perfect lattice as it is at 0 K, whether or not that survives to this temperature.", "The force constants were fitted to the forces in 44 randomly displaced supercells, without the long-range forces of Born charges, for which the crystal's gap in r²SCAN+rVV10 is too narrow.", "The strongest bonds set the cubic forces' share, which says little of a loosely held atom.", "The carriers' medians are weighted by the heat that each mode carries, and that of the free path needn't be the product of the other two. These medians follow whichever modes still carry the heat, so more scattering can raise them.", "Branches are counted from the lowest at each wavevector.", "The phonons' mesh has 729 wavevectors, and a listed mode's share of the heat is that of all its equivalent wavevectors together. The modes nearest Γ also stand for the longer waves that the mesh misses, so their shares, and those of the lowest frequencies, depend on the mesh.", "Tunnelling between branches is in the conductivity, and is left out of the shares of the heat and of the medians.", "The 4f levels of Dy, which scatter phonons and hold heat in a real crystal, are left out.", "Wavevectors q are in the reciprocal axes of the conventional cell.", "Our tests of these vibrations against measurement had no crystal with a partly filled 4f shell in the core.", "The values leave out spin–orbit coupling.", "The remaining notes are on the crystal's structure and ground state.", "Dy is calculated as trivalent, with its 4f electrons held in the core, so their moment and levels are left out. Its PAW file is pslibrary's, regenerated with an added f projector that was set by agreement with VASP.", "The ground state leaves out spin–orbit coupling, which may narrow or close its gap.", "Without spin–orbit coupling, a narrow gap in r²SCAN+rVV10 of a compound of Sb, Te, Hg or Tl can be too wide as well as too narrow."], "caution": "The crystal's structure or ground state is in some doubt; see the notes after the results.", "values": {"conductivity_W_per_m_K": 2.1, "isotopically_pure_conductivity_W_per_m_K": 2.1, "conductivity_in_100_nm_grains_W_per_m_K": 1.1, "frequency_below_which_heat_is_carried_in_100_nm_grains_cm-1": {"50%": 27, "90%": 86}, "percent_of_heat_by_the_lowest_three_branches_in_100_nm_grains": 64, "lattice_thermal_diffusivity_mm2_per_s": 1.8, "isochoric_heat_capacity_MJ_per_m3_K": 1.16, "heat_carriers": {"median_free_path_nm": 97, "median_speed_km_per_s": 1.4, "median_lifetime_ps": 61, "percent_of_heat_capacity_that_carries_half_the_heat": 0.58}, "frequency_below_which_heat_is_carried_cm-1": {"50%": 20, "90%": 53}, "percent_of_heat_by_frequency_cm-1": {"0 to 10": 16, "10 to 20": 38, "20 to 30": 20, "30 to 40": 9, "40 to 50": 6, "50 to 60": 4, "60 to 70": 2, "70 to 80": 0, "80 to 90": 1, "over 90": 5}, "percent_of_heat_by_branch": {"1": 24, "2": 30, "3": 26, "4": 2, "5": 1, "6": 3, "7 to 42": 14}, "modes_that_carry_the_most_heat": [{"branch": 3, "at": "q = (1/9, 1/9, 1/9)", "equivalent_wavevectors": 8, "frequency_cm-1": 17, "speed_km_per_s": 3.3, "lifetime_ps": 120, "percent_of_heat": 11.5}, {"branch": 3, "at": "q = (2/9, 0, 0)", "equivalent_wavevectors": 6, "frequency_cm-1": 18, "speed_km_per_s": 2.9, "lifetime_ps": 110, "percent_of_heat": 5.6}, {"branch": 3, "at": "q = (2/9, 2/9, 0)", "equivalent_wavevectors": 12, "frequency_cm-1": 27, "speed_km_per_s": 2.9, "lifetime_ps": 54, "percent_of_heat": 4.6}, {"branch": 1, "at": "q = (2/9, 0, 0)", "equivalent_wavevectors": 6, "frequency_cm-1": 10, "speed_km_per_s": 1.6, "lifetime_ps": 240, "percent_of_heat": 3.7}, {"branch": 2, "at": "q = (2/9, 0, 0)", "equivalent_wavevectors": 6, "frequency_cm-1": 10, "speed_km_per_s": 1.6, "lifetime_ps": 240, "percent_of_heat": 3.7}, {"branch": 1, "at": "q = (1/9, 1/9, 1/9)", "equivalent_wavevectors": 8, "frequency_cm-1": 7, "speed_km_per_s": 1.3, "lifetime_ps": 250, "percent_of_heat": 3.6}, {"branch": 2, "at": "q = (1/9, 1/9, 1/9)", "equivalent_wavevectors": 8, "frequency_cm-1": 7, "speed_km_per_s": 1.3, "lifetime_ps": 250, "percent_of_heat": 3.6}, {"branch": 3, "at": "q = (1/3, 1/9, 1/9)", "equivalent_wavevectors": 24, "frequency_cm-1": 30, "speed_km_per_s": 2.7, "lifetime_ps": 26, "percent_of_heat": 3.5}], "heat_capacity_weighted_anharmonic_linewidth_percent_of_frequency": 2.1, "cubic_forces_at_classical_thermal_displacements_percent_of_harmonic": 22, "four_phonon_percent_of_heat_carrying_phonons_scattering": 13, "tunnelling_percent_of_conductivity": 6}, "structure": {"origin_choice": 2, "cell": {"a": 12.503}, "sites": [["Dy", "16c", 0, 0, 0], ["Cd", "8b", 0.375, 0.375, 0.375], ["Te", "32e", 0.2447, 0.2447, 0.2447]], "relaxed_in": "r²SCAN+rVV10", "starting_structure": "a calculated one from the Materials Project"}, "ground_state": {"method": "r²SCAN+rVV10", "program": "our DFT code", "energy_above_hull_meV_per_atom": 22, "magnetic_order_without_4f_moments": "none"}, "notes_on_the_results": {"notes": ["The conductivity would be 15% higher without four-phonon scattering, and unchanged in the relaxation-time approximation.", "Our own correction for the longest sound waves, which phono3py's mesh samples poorly, gives 15% of the conductivity.", "The grains' walls are taken to scatter every phonon. The conductivity in grains includes 0.12 W/(m K) of tunnelling, which was calculated again with the walls' scattering added to the modes' widths.", "Tunnelling isn't calculated again for the mean values without four-phonon scattering and with one isotope of each element, but is held at 0.13 W/(m K).", "By the fitted force constants, the lowest optical mode at Γ is 34 cm⁻¹, with 50% of its kinetic energy on Te and 50% on Dy; and the lowest mode of the waves that double the cell, at L, is 23 cm⁻¹, moving the atoms mostly across the wavevector, with 55% of its kinetic energy on Te and 39% on Dy. Under 40 cm⁻¹ the fit can be off by tens of cm⁻¹, and can hide a weak instability. A mode can be low because its atoms are heavy, so these shares needn't show which atom is held most loosely.", "A separate calculation of its harmonic spectrum, by frozen waves, found no imaginary mode at its own wavevectors.", "The remaining notes are on the crystal's structure and ground state.", "A further run in VASP shows that spin–orbit coupling may open, close or invert a gap in the ground state."]}, "run_times": {"this_property": ["Drawing of randomly displaced supercells: 1 s on 4 vCPUs (AMD EPYC).", "Our DFT code, r²SCAN+rVV10 single point, 48 runs: from 23 s (56 atoms, 9 k-points) to 95 s (70 atoms, 16 k-points) on 16 vCPUs, summing to 41 min.", "phono3py and FourPhonon, phonon Boltzmann transport with three-phonon scattering and randomly sampled four-phonon processes, after a fit of force constants to given forces (14 atoms, 729 three-phonon q-points): 2.1 min on 16 vCPUs (AMD EPYC).", "Together these used 12 vCPU-hours."]}}